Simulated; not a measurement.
{"material": "amorphous SiO₂/largely crystalline HfO₂ with an oxide layer of 50% Be and 50% Tm", "family": "dipole layers between amorphous silica and largely crystalline hafnia", "design": {"dopant": "Be", "codopant": "Tm", "share": 50}, "added_cations_1e14_per_cm2": {"Be": 3.63, "Tm": 3.63}, "method": "Learned potentials made this structure. NEP89 quenched the two films, and PET-MAD relaxed them, and then, with every mass set to 25 u, melted the middle of the stack at 5000 K, held it at 3200 K for 4.5 ps, cooled it to 1400 K in 9 ps and then to 100 K, and relaxed it. r²SCAN in our DFT code at 500 eV (PAW, Γ point, dipole correction) then relaxed it for up to 12 steps, towards 0.12 eV/Å. Atoms tagged 0 stayed where the potentials put them, and those tagged 2 moved as one body. The undoped stacks' and crystalline oxides' values were calculated beforehand in our DFT code, with the same PAW files. A threshold shift is the vacuum step of a blank, which is the same stack with a layer of HfO₂, less this stack's. The learned potential is poor for open 4f shells, so it melted Lu in place of Tm, and only the DFT relaxation tells the two apart. There Tm is trivalent, with its 4f electrons held in the core, so their levels are left out of the gap.", "check_against_measurements": "This method missed its check: for six elements, differences between mean shifts were 0.32 V off, where 0.25 was allowed and predicting no change gives 0.44. That supports a large change's direction, and not its size. The other quantities are unchecked. No measured shift was compared for Be. No measured shift was compared for Tm.", "limits": "There is no silicon channel, gate metal or fixed charge, and the layer was put at the interface by hand. The potentials have no explicit long-range electrostatics. PET-MAD's energies favour large dipoles more than r²SCAN's do, so it probably exaggerates differences between layers. The slab's free faces can set its gap. The melt's height is fixed by an assumed volume for each oxide, which the added thickness mostly repeats.", "note": "This is one small glass. Its step scatters from glass to glass by 0.6 to 1.2 V, depending on the layer, so only the mean of many is a prediction. A state's shares are as our DFT code divides it among the atoms, and another division would give other shares.", "caution": "Some of these results are doubtful; see the notes after them.", "zero_of_the_shifts": "The blank only adds HfO₂ to HfO₂, which should shift nothing, yet its vacuum step lies 0.26 ± 0.05 V from that of the stack with no layer, for an unknown cause. So the zero of these shifts is unsure by about that much, and those from the blank were mostly more negative than the measured ones. This layer's mean shift is negative from the blank and positive from the stack with no layer, so the calculation doesn't show which way it moves a threshold.", "threshold_shift_of_all_cells_V": {"mean": -0.06, "standard_error": 0.083, "cells": 127, "mean_from_the_stack_with_no_layer": 0.203}, "r2SCAN": {"vacuum_step_hafnia_less_silica_eV": -0.758, "slab_gap_eV": 4.029, "highest_filled_state_shares": {"Si": 0.0, "O": 0.94, "Hf": 0.06, "Tm": 0.0, "Be": 0.0}, "lowest_empty_state_shares": {"Si": 0.0, "O": 0.46, "Hf": 0.54, "Tm": 0.0, "Be": 0.0}, "threshold_shift_V": -0.782, "largest_force_left_eV_per_angstrom": 0.172, "dopants": {"Be": {"effective_coordination_number": 3.29, "oxygen_bond_angstrom": 1.594, "share_of_its_oxygens_on_Si": 0.75, "share_of_its_oxygens_on_Hf": 0.25}, "Tm": {"effective_coordination_number": 5.19, "oxygen_bond_angstrom": 2.221, "share_of_its_oxygens_on_Si": 0.6, "share_of_its_oxygens_on_Hf": 0.3}}, "Si_O_Si_bridges": 39, "oxygens_on_one_Si": 18, "O_O_bonds": 0}, "structure_from_the_learned_potentials": {"cell_angstrom": [10.5, 10.5, 29.0], "elements": "Si O Si O O O O Si Si Si O Si Si O O O O O Si O O O Si Si O O Si O O Si Si O Si O O O O O Si O O Si O O O O O Si Si O O O O Si Si O O O O O O Si Si O O O O Si O Si O O O Hf Hf O Hf Hf O Hf Hf O O O O O O O O O Hf Hf Hf O O O O O O O Hf Hf Hf Hf O O O O Hf O O O Hf O O Hf O O O O O Hf O O O O O Hf O O O O Hf O Hf Hf Hf Hf O O O O O Hf O O Tm Be Tm O O O O Tm Be Be Tm O O O O Be", "tags": "111110010000110110011101010101100001001110000101001011000001110010111011222111211211211111222111121211121212111112122212112122121112111112111221111111111111111111", "positions_angstrom": [[6.387, 6.755, 9.871], [0.013, 9.543, 12.616], [1.169, 2.63, 10.516], [2.535, 9.028, 11.943], [6.961, 8.072, 10.57], [4.228, 0.771, 6.2], [3.615, 0.023, 8.554], [0.609, 6.434, 10.244], [8.544, 1.323, 6.316], [1.654, 8.799, 6.82], [7.317, 7.693, 6.297], [6.32, 3.353, 6.352], [6.124, 3.686, 13.814], [7.023, 0.64, 9.546], [10.498, 6.438, 8.741], [6.569, 5.562, 10.98], [2.24, 6.221, 10.475], [3.289, 8.769, 6.651], [4.272, 9.977, 7.169], [0.408, 7.953, 10.727], [9.296, 1.05, 13.302], [8.778, 5.666, 13.281], [1.027, 1.058, 6.031], [6.209, 2.027, 9.353], [3.034, 5.487, 8.217], [4.826, 1.825, 10.114], [7.544, 6.204, 6.94], [10.284, 5.473, 11.229], [8.376, 9.32, 8.18], [5.701, 4.173, 10.957], [6.6, 8.636, 12.075], [3.107, 3.1, 7.326], [0.102, 6.146, 7.161], [7.594, 2.522, 5.767], [7.888, 10.376, 5.9], [7.752, 9.724, 12.367], [9.104, 5.886, 6.633], [1.35, 9.315, 8.362], [1.036, 8.41, 12.137], [9.36, 0.04, 10.474], [4.768, 6.955, 9.625], [2.081, 4.222, 7.861], [1.308, 1.248, 7.637], [0.946, 4.78, 6.854], [2.177, 1.953, 5.253], [10.099, 2.571, 10.713], [8.712, 1.345, 7.96], [9.182, 7.638, 15.793], [7.343, 9.203, 6.9], [6.665, 4.953, 6.359], [5.068, 9.236, 11.982], [1.139, 9.95, 5.773], [3.462, 1.163, 15.869], [3.585, 5.831, 9.675], [8.544, 0.18, 9.084], [5.803, 9.532, 7.292], [6.145, 2.661, 7.83], [0.892, 7.412, 6.512], [7.179, 6.339, 8.518], [7.617, 3.122, 13.566], [1.49, 3.62, 9.252], [9.217, 10.401, 12.154], [2.012, 0.276, 8.748], [4.918, 3.121, 5.515], [1.972, 2.923, 11.865], [10.025, 1.533, 5.671], [1.834, 1.026, 10.164], [3.581, 1.909, 14.391], [6.9, 3.23, 10.301], [3.613, 2.255, 6.026], [4.326, 4.491, 10.199], [9.535, 9.093, 15.265], [2.055, 9.69, 21.898], [9.061, 8.018, 23.028], [0.322, 5.582, 21.42], [0.113, 8.984, 19.376], [9.118, 2.655, 20.814], [0.078, 5.776, 17.548], [9.07, 4.592, 21.926], [3.465, 5.313, 17.585], [7.304, 0.669, 18.478], [7.311, 6.773, 23.156], [6.043, 2.627, 18.666], [7.426, 3.771, 20.238], [5.559, 1.626, 22.603], [1.855, 6.978, 17.396], [7.204, 1.232, 20.596], [3.384, 6.279, 19.386], [7.614, 6.162, 19.38], [5.47, 5.373, 17.515], [3.802, 0.291, 22.435], [7.303, 0.29, 22.447], [5.558, 8.027, 23.022], [2.27, 2.865, 14.492], [3.82, 3.788, 20.239], [3.428, 5.894, 15.666], [1.782, 1.95, 18.639], [3.813, 9.213, 23.738], [0.626, 0.563, 16.742], [9.061, 1.622, 22.619], [0.456, 0.412, 18.754], [1.625, 2.469, 16.626], [3.691, 9.753, 16.928], [3.821, 5.585, 21.419], [2.583, 9.562, 18.592], [2.06, 1.626, 22.6], [3.742, 7.57, 13.825], [2.05, 7.119, 21.222], [7.102, 4.483, 18.178], [3.853, 1.341, 20.665], [9.18, 1.505, 18.912], [6.97, 3.359, 16.38], [2.138, 2.671, 20.757], [5.572, 4.599, 21.915], [7.565, 9.352, 19.085], [0.3, 0.288, 22.446], [5.552, 7.118, 21.216], [3.811, 6.771, 23.159], [8.927, 4.718, 17.292], [0.307, 9.208, 23.747], [5.403, 0.45, 17.488], [9.533, 0.635, 15.371], [7.3, 9.211, 23.747], [0.254, 6.354, 19.46], [2.07, 4.596, 21.917], [0.312, 6.767, 23.165], [8.038, 0.666, 16.585], [7.326, 5.583, 21.418], [0.308, 3.684, 20.353], [10.233, 2.61, 15.686], [3.611, 3.326, 17.165], [5.56, 9.691, 21.886], [5.268, 2.334, 16.798], [4.84, 8.281, 16.684], [2.068, 7.268, 15.05], [8.779, 7.892, 19.359], [5.497, 2.681, 20.829], [2.057, 8.022, 23.027], [7.809, 6.942, 15.337], [6.329, 5.178, 14.348], [0.422, 1.163, 20.669], [9.064, 7.115, 21.22], [9.055, 9.686, 21.901], [1.923, 7.796, 19.274], [5.032, 2.734, 14.674], [0.117, 4.18, 13.418], [3.819, 0.431, 11.254], [3.819, 8.495, 12.656], [8.852, 4.168, 15.11], [1.41, 4.376, 17.26], [6.566, 7.512, 13.216], [5.306, 3.667, 12.414], [3.754, 0.948, 13.187], [8.932, 3.82, 11.864], [1.4, 3.353, 13.225], [7.547, 6.411, 13.805], [5.33, 6.931, 15.178], [0.975, 7.117, 13.184], [2.329, 9.071, 15.608], [9.257, 7.533, 17.437], [10.452, 6.525, 15.554], [10.346, 5.739, 12.897]]}, "structure_after_r2SCAN": {"cell_angstrom": [10.5, 10.5, 29.0], "elements": "Si O Si O O O O Si Si Si O Si Si O O O O O Si O O O Si Si O O Si O O Si Si O Si O O O O O Si O O Si O O O O O Si Si O O O O Si Si O O O O O O Si Si O O O O Si O Si O O O Hf Hf O Hf Hf O Hf Hf O O O O O O O O O Hf Hf Hf O O O O O O O Hf Hf Hf Hf O O O O Hf O O O Hf O O Hf O O O O O Hf O O O O O Hf O O O O Hf O Hf Hf Hf Hf O O O O O Hf O O Tm Be Tm O O O O Tm Be Be Tm O O O O Be", "tags": "111110010000110110011101010101100001001110000101001011000001110010111011222111211211211111222111121211121212111112122212112122121112111112111221111111111111111111", "positions_angstrom": [[6.397, 6.873, 9.845], [-0.04, 9.72, 12.6], [1.21, 2.64, 10.501], [2.51, 9.34, 11.969], [6.927, 8.241, 10.503], [4.228, 0.771, 6.2], [3.615, 0.023, 8.554], [0.621, 6.586, 10.234], [8.544, 1.323, 6.316], [1.654, 8.799, 6.82], [7.317, 7.693, 6.297], [6.32, 3.353, 6.352], [6.22, 3.994, 13.872], [7.037, 0.691, 9.565], [10.498, 6.438, 8.741], [6.6, 5.715, 10.98], [2.252, 6.325, 10.446], [3.289, 8.769, 6.651], [4.272, 9.977, 7.169], [0.493, 8.134, 10.673], [9.355, 1.399, 13.158], [8.916, 5.887, 13.39], [1.027, 1.058, 6.031], [6.204, 2.07, 9.371], [3.034, 5.487, 8.217], [4.804, 1.882, 10.103], [7.544, 6.204, 6.94], [10.257, 5.708, 11.246], [8.376, 9.32, 8.18], [5.77, 4.314, 10.955], [6.593, 8.913, 11.977], [3.107, 3.1, 7.326], [0.102, 6.146, 7.161], [7.594, 2.522, 5.767], [7.888, 10.376, 5.9], [7.726, 10.032, 12.28], [9.104, 5.886, 6.633], [1.35, 9.315, 8.362], [1.035, 8.64, 12.102], [9.42, 0.153, 10.432], [4.778, 7.021, 9.56], [2.081, 4.222, 7.861], [1.308, 1.248, 7.637], [0.946, 4.78, 6.854], [2.177, 1.953, 5.253], [10.16, 2.699, 10.748], [8.712, 1.345, 7.96], [9.221, 8.167, 15.789], [7.343, 9.203, 6.9], [6.665, 4.953, 6.359], [5.066, 9.516, 11.928], [1.139, 9.95, 5.773], [3.513, 1.68, 16.055], [3.595, 5.898, 9.655], [8.544, 0.18, 9.084], [5.803, 9.532, 7.292], [6.145, 2.661, 7.83], [0.892, 7.412, 6.512], [7.179, 6.339, 8.518], [7.701, 3.367, 13.827], [1.543, 3.64, 9.273], [9.226, 10.647, 12.11], [2.012, 0.276, 8.748], [4.918, 3.121, 5.515], [2.123, 2.789, 11.844], [10.025, 1.533, 5.671], [1.78, 1.048, 10.138], [3.71, 2.256, 14.525], [6.874, 3.313, 10.269], [3.613, 2.255, 6.026], [4.34, 4.597, 10.276], [9.499, 9.635, 15.241], [2.039, 10.406, 21.961], [9.045, 8.734, 23.091], [0.306, 6.298, 21.483], [0.21, 9.707, 19.312], [9.1, 3.389, 20.914], [0.116, 6.397, 17.607], [9.055, 5.308, 21.988], [3.454, 5.885, 17.69], [7.311, 1.342, 18.571], [7.296, 7.49, 23.219], [5.995, 3.265, 18.804], [7.383, 4.469, 20.35], [5.544, 2.342, 22.665], [1.906, 7.532, 17.469], [7.2, 1.92, 20.674], [3.395, 6.905, 19.469], [7.613, 6.845, 19.443], [5.463, 5.912, 17.621], [3.786, 1.007, 22.498], [7.288, 1.006, 22.51], [5.543, 8.743, 23.085], [2.395, 3.206, 14.47], [3.785, 4.472, 20.304], [3.509, 6.435, 15.775], [1.678, 2.556, 18.666], [3.798, 9.929, 23.801], [0.641, 1.13, 16.759], [9.046, 2.338, 22.681], [0.208, 1.184, 18.768], [1.636, 3.035, 16.64], [3.922, 10.226, 16.913], [3.806, 6.301, 21.481], [3.04, 9.954, 18.642], [2.045, 2.342, 22.663], [3.79, 7.929, 13.806], [2.034, 7.836, 21.284], [7.119, 5.113, 18.319], [3.822, 2.038, 20.73], [9.088, 2.394, 18.967], [7.003, 3.902, 16.566], [2.11, 3.362, 20.825], [5.556, 5.315, 21.978], [7.744, 10.08, 19.218], [0.285, 1.004, 22.508], [5.536, 7.835, 21.279], [3.796, 7.488, 23.222], [8.944, 5.336, 17.444], [0.291, 9.924, 23.81], [5.533, 1.059, 17.526], [9.569, 1.172, 15.385], [7.285, 9.927, 23.81], [0.221, 7.045, 19.51], [2.055, 5.312, 21.98], [0.296, 7.484, 23.228], [8.23, 1.195, 16.746], [7.311, 6.299, 21.481], [0.3, 4.396, 20.422], [10.24, 3.163, 15.666], [3.56, 3.903, 17.252], [5.545, 10.407, 21.949], [5.244, 2.957, 16.949], [5.176, 8.885, 16.488], [2.155, 7.747, 15.067], [8.868, 8.534, 19.378], [5.467, 3.385, 20.909], [2.042, 8.738, 23.09], [7.92, 7.338, 15.295], [6.441, 5.509, 14.35], [0.35, 1.859, 20.716], [9.049, 7.831, 21.283], [9.039, 10.402, 21.964], [2.002, 8.462, 19.301], [5.102, 3.168, 14.801], [0.402, 4.44, 13.258], [3.663, 0.817, 11.454], [3.836, 8.8, 12.601], [8.727, 4.695, 15.343], [1.378, 4.949, 17.258], [6.65, 7.8, 13.142], [5.464, 3.843, 12.456], [3.982, 1.177, 13.445], [9.162, 3.869, 12.13], [1.612, 3.551, 13.137], [7.678, 6.75, 13.755], [5.436, 7.354, 15.114], [1.044, 7.383, 13.176], [2.485, 9.531, 15.648], [9.239, 8.128, 17.438], [10.533, 7.115, 15.612], [10.469, 5.978, 12.881]]}, "notes_on_the_results": {"known_limit": "Where our DFT code holds a lanthanide's 4f shell in the core, it uses pslibrary's PAW files with an added f projector. That projector was set by agreement with VASP, so a repeat in VASP isn't wholly independent. "}, "run_times": ["melt and quench of 2 cells with the learned potential PET-MAD, 64 runs (162 atoms): 2,083 to 5,245 s each on 4 vCPUs (AMD EPYC, Intel Xeon).", "r²SCAN relaxation in our DFT code, 128 runs (162 atoms): 116 to 1,040 s each on 16 vCPUs (AMD EPYC, Intel Xeon).", "HSE06 single point in our DFT code, 4 runs (162 atoms): 441 to 1,067 s each on 16 vCPUs (AMD EPYC, Intel Xeon)."]}